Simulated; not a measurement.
{"formula": "SrCu2Ge2", "space_group": "I4/mmm", "property": "surface energy and work function", "of": {"face": "(1 0 3)", "termination": "Cu, with Ge at 0.35 Å beneath it as cut"}, "method": {"name": "r²SCAN on a slab", "program": "dft", "known_error": "In our r²SCAN tests, work functions were 0.2 eV too low on average and up to 0.7 (37 faces of 16 crystals), and five elements' mean surface energies within 21% of measurement; compounds' are untested."}, "notes": ["The surface stress is rough: in our test on one face of a metal, it went from 0.8 to 1.9 N/m with the mesh and the thickness.", "The slab is bare and stoichiometric. A learned potential (PET-OMat) chose its cut and starting positions, from which r²SCAN relaxed it. A reconstruction may have been missed, and no other thickness was tried."], "structure": {"cell": {"a": 4.25, "c": 10.199}, "sites": [["Sr", "2a", 0, 0, 0], ["Cu", "4d", 0, 0.5, 0.25], ["Ge", "4e", 0, 0, 0.3728]], "relaxed_in": "r²SCAN", "starting_structure": "a calculated one from the Materials Project", "slab": {"atoms": 30, "thickness_A": 15.9, "surface_cell": {"a": 4.25, "b": 8.44, "gamma": 104.6}}}, "values": {"surface_energy_J_per_m2": 0.86, "work_function_eV": 3.63, "tensile_surface_stress_averaged_over_directions_N_per_m": -0.1, "outer_atoms_move_out_from_slab_middle_A": {"Cu": -0.42}}, "ground_state": {"method": "r²SCAN", "program": "dft", "energy_above_hull_meV_per_atom": 0, "magnetic_order": "none"}, "notes_on_the_results": {"notes": ["The cut breaks 17.3 Sr–Cu (3.32 Å), 11.5 Sr–Ge (3.27 Å), 5.8 Cu–Cu (3.01 Å), 5.8 Cu–Ge (2.47 Å) and 2.9 Ge–Ge (2.59 Å) bonds per nm², for the two new faces together."]}, "run_times": {"this_property": ["The learned potential PET-OMat, first guess at the structure, which DFT may not use (5 atoms): 8 s on 4 vCPUs (AMD EPYC).", "The learned potential PET-OMat, screening and relaxations of candidate slabs, 3 runs (at most 112 atoms): from 33 s (1 face) to 2.1 min (13 faces) on 16 vCPUs (Intel Xeon), summing to 3.3 min.", "r²SCAN relaxation in a fixed cell, 5 runs (cell with vacuum): from 37 s (30 atoms, 45 k-points, 4 steps) to 90 s (40 atoms, 35 k-points, 5 steps) on 16 vCPUs (AMD EPYC), summing to 5.5 min.", "r²SCAN single point (30 atoms, 91 k-points, cell with vacuum): 5 s on one H100 GPU.", "r²SCAN single point, 2 runs (5 atoms): 59 s (2,873 k-points) and 77 s (2,275 k-points) on 4 vCPUs.", "r²SCAN single point, 7 runs: from 24 s (10 atoms, 1,183 k-points) to 1.7 min (40 atoms, 70 k-points, cell with vacuum) on 16 vCPUs (AMD EPYC), summing to 6.9 min.", "Together these used 4.4 vCPU-hours and 5 s of an H100.", "These runs were for 5 cuts of its faces together."]}}